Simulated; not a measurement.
{"formula": "Zn3V2O8", "space_group": "C2/c", "property": "band gap under pressure", "method": {"name": "r²SCAN, from cells of slightly less and more volume with the shape and atoms relaxed, at 0 K", "program": "dft", "known_error": "In our tests of r²SCAN on nine mostly stiff crystals without moments, the gap's dE/d ln V was on average 1.0 eV from the measured one and its dE/dP 7 meV per GPa, though a soft crystal's error per GPa can be many times that."}, "notes": ["The remaining notes are on the crystal's structure and ground state.", "In our tests on thirteen oxides of pentavalent V, the gap in r²SCAN was from 13% narrower than the measured one to 30% wider, and more often wider."], "caution": "Some of these results are doubtful; see the notes after them.", "structure": {"cell": {"a": 9.795, "b": 6.858, "c": 10.111, "beta": 110.41}, "sites": [["Zn", "4e", 0, 0.2158, 0.25], ["Zn", "8f", 0.1394, 0.4203, 0.9723], ["V", "8f", 0.1678, 0.1642, 0.6861], ["O", "8f", 0.0716, 0.0396, 0.1409], ["O", "8f", 0.0716, 0.3624, 0.5939], ["O", "8f", 0.2056, 0.1959, 0.8647], ["O", "8f", 0.1719, 0.3669, 0.3525]], "relaxed_in": "r²SCAN", "starting_structure": "a guess, made by putting other elements into another crystal's structure, and relaxing or resizing it with learned potentials"}, "values": {"gap_slope_with_pressure_meV_per_GPa": null, "gap_slope_with_log_volume_eV": null, "least_direct_gap_slope_with_log_volume_eV": 2.6, "hydrostatic_bulk_modulus_GPa": 83.5}, "measured": ["Measured on Zn3V2O8 (kagome staircase): bulk modulus 120 GPa (powder, 298 K, XRD compression).", "Measured on Zn3V2O8 (Cmce): bulk modulus 115 GPa (powder, high-pressure XRD to 15 GPa).", "Measured on Zn3V2O8 (kagome staircase, orthorhombic, Cmce): bulk modulus 120 GPa (XRD under pressure)."], "ground_state": {"method": "r²SCAN", "program": "dft", "energy_above_hull_meV_per_atom": 3, "band_gap_eV": 3.33, "magnetic_order": "none"}, "notes_on_the_results": {"notes": ["With 2% less and more volume (steps of 0.02 in ln V), and the shape and atoms relaxed, the pressure changes by +1.58 and −1.76 GPa, which is a bulk modulus of 83.5 GPa. Each 1% of volume changes a by 0.03%, b by 0.73% and c by 0.45%, and the angles too.", "The r²SCAN gap changes by −53 meV when squeezed and by +43 meV when stretched. Those make no single slope, as the top of the valence bands moves to another k-point when stretched. The squeezed side alone gives a dE/d ln V of 2.65 eV and the stretched side 2.14, and neither counts as a result.", "The least direct gap changes by −53 meV when squeezed and by +51 meV when stretched, so its dE/d ln V is 2.60 eV and its dE/dP is −31.2 meV per GPa.", "The remaining notes are on the crystal's structure and ground state.", "The crystal's relaxation moved far from the starting structure."]}, "run_times": {"this_property": ["r²SCAN relaxation in a fixed cell, 9 runs (26 atoms, 147 k-points): from 17 s (2 steps) to 36 s (5 steps) on 16 vCPUs (AMD EPYC), summing to 4.1 min.", "r²SCAN single point with band energies, 3 runs (26 atoms, 30 k-points): from 9 s (bands at 56 k-points) to 15 s (bands at 57 k-points) on 16 vCPUs (AMD EPYC), summing to 35 s.", "Together these used 75 vCPU-minutes."]}}